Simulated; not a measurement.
{"formula": "Ba6BiSb2At3", "space_group": "C2/m", "property": "Mössbauer parameters", "of": {"nucleus": "121Sb"}, "method": {"name": "r²SCAN+rVV10", "program": "dft", "known_error": "In our tests its isomer shifts missed 16 measured ones by 0.5 mm/s on average, and its quadrupole couplings missed 83 measured ones of various elements, three of them Sb's, by 10% in the median."}, "notes": ["The parameters are for atoms at rest. Velocities are for the γ ray of 37.13 keV. The coupling is eQVzz, for the ground level's tabulated quadrupole moment Q of −543 mb (Stone, IAEA, INDC(NDS)-0833, 2021).", "The isomer shift is against InSb, from the density at the nucleus by a straight line that is fitted to the measured shifts of 16 sites. In our tests that line put InSb itself at +0.47 mm/s, and not at zero. How well it ranks similar crystals hasn't been tested.", "Spin–orbit coupling is left out, which can move the gradients at and beside Bi, Sb and At. In our tests it moved some heavy elements' by next to nothing, and Bi's in Bi₂Se₃ by over half.", "The remaining notes are on the crystal's structure and ground state.", "Nearly all the compounds of At from which the hull is built are copies of like elements' compounds, so a missing competing phase is likelier than usual.", "Spin–orbit coupling, left out unless a result names it, is strong in At. In our r²SCAN tests it raised four astatides' formation energies by 0.2 eV per At atom, lowered KAtF₄'s by as much, and narrowed the astatides' gaps by up to 0.9 eV.", "The ground state's two gaps alone don't show whether spin–orbit coupling has inverted the bands.", "Without spin–orbit coupling, the gap in r²SCAN+rVV10 of a compound of Pb, Bi or Po can be far wider than the real one, as it is in PbTe and Bi₂Te₃.", "With spin–orbit coupling a gap in r²SCAN+rVV10 is usually too narrow, unless the bands are inverted, so it needn't be nearer the real one than the gap without."], "values": {"sites": {"Sb": {"isomer_shift_mm_per_s": 1.15, "quadrupole_coupling_mm_per_s": -1.97, "Vzz_1e21_V_per_m2": 4.49, "asymmetry": 0.06, "Vzz_axis": "at 59° to its shortest bond (to Ba)"}}}, "structure": {"cell": {"a": 22.251, "b": 5.093, "c": 10.214, "beta": 103.51}, "sites": [["Ba", "4i", 0.1598, 0, 0.1053], ["Ba", "4i", 0.1749, 0, 0.5631], ["Ba", "4i", 0.4914, 0, 0.7672], ["Bi", "2a", 0, 0, 0], ["Sb", "4i", 0.3331, 0, 0.6659], ["At", "2c", 0, 0, 0.5], ["At", "4i", 0.3336, 0, 0.1667]], "relaxed_in": "r²SCAN+rVV10", "starting_structure": "a guess, made by putting other elements into another crystal's structure, with its cell estimated from like compounds, by learned potentials and a fit to DFT's volumes"}, "ground_state": {"method": "r²SCAN+rVV10", "program": "dft", "energy_above_hull_meV_per_atom": 0, "magnetic_order": "none"}, "notes_on_the_results": {"notes": ["By Löwdin's projections, Sb's valence shell holds 1.53 s and 4.07 p electrons, of which the p orbital along the axis of Vzz holds 1.37 electrons, and the two across it 1.35 each on average. These counts move charge from anions to cations, so they compare only between sites with like neighbours, and to about 0.03 electron. In our tests an imbalance of under 0.2 electron followed the gradient poorly. In a few test crystals an s electron was worth about −19 mm/s of shift, and a p electron +1."]}, "run_times": {"this_property": ["r²SCAN+rVV10 single point with electric field gradients (12 atoms, 80 k-points): 36 s on 16 vCPUs (Intel Xeon).", "r²SCAN+rVV10 single point (12 atoms, 80 k-points): 39 s on 16 vCPUs (Intel Xeon).", "Together these used 20 vCPU-minutes."]}}